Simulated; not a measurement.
{"formula": "K2ZnTe2", "space_group": "Ibam", "property": "orbital make-up of the electronic states", "method": {"name": "r²SCAN+rVV10, with Löwdin's projections of the states", "program": "our DFT code", "known_error": "In our tests on 61 crystals, our DFT code and VASP agreed within 0.05 eV on a centre and 1 point on a share nine times in ten, but another choice of orbitals often changes a share by 10 to 60% of itself, and typically moves a centre by 0.1 eV, or by 0.3 for an early metal's d and 0.7 for a metal's p."}, "notes": ["Our DFT code projects the states on free atoms' orbitals, made orthogonal by Löwdin's method, and our own script averages over energy, so counts and shares are approximate.", "A shell's centre is the mean energy of the middle 80% of its filled states, over all its element's atoms, and its marks are the means around their 10% and 90% points. Its count includes its share of the bonds, so a formally empty shell has one too.", "In our tests against measurement (in arXiv:1505.05245 and arXiv:2007.11150), r²SCAN put the d states of Zn and Cd 1.6 to 3.2 eV too high.", "Energies are from the valence-band top, and states are counted down to −17 eV. A shell may have gaps between its marks, so its centre is a mean and needn't be a level. Weight in a distant band can pull a mark far out, and the centre too.", "The shares of the highest filled and the lowest empty state are means over any states that are degenerate with them. Those within 0.3 eV can differ, since a flatter band nearby can outweigh that state.", "These states are calculated without spin–orbit coupling, which would split Te 5p.", "The remaining notes are on the crystal's structure and ground state.", "The gap in r²SCAN+rVV10 is typically 20 to 30% too narrow, by our tests.", "With spin–orbit coupling a gap in r²SCAN+rVV10 is usually too narrow, so it needn't be nearer the real one than the gap without."], "caution": "Some of these results are doubtful; see the notes after them.", "structure": {"cell": {"a": 7.217, "b": 13.979, "c": 6.883}, "sites": [["K", "8j", 0.1841, 0.359, 0], ["Zn", "4a", 0, 0, 0.25], ["Te", "8j", 0.1959, 0.1076, 0]], "relaxed_in": "r²SCAN+rVV10", "starting_structure": "a calculated one from the Materials Project"}, "values": {"filled_shells": {"K 3p": {"electrons_per_atom": 6.0, "centre_eV": -13.67, "lower_mark_eV": -13.7, "upper_mark_eV": -13.6}, "Zn 3d": {"electrons_per_atom": 10.0, "centre_eV": -6.42, "lower_mark_eV": -6.5, "upper_mark_eV": -6.3}, "Te 5s": {"electrons_per_atom": 1.8, "centre_eV": -9.98, "lower_mark_eV": -10.5, "upper_mark_eV": -8.0}, "Te 5p": {"electrons_per_atom": 5.2, "centre_eV": -1.23, "lower_mark_eV": -3.3, "upper_mark_eV": -0.2}}, "shares_within_0.3_eV_of_the_valence_band_top_percent": {"Te 5p": 96, "Zn 3d": 2, "the rest": 3}, "shares_within_0.3_eV_of_the_conduction_band_bottom_percent": {"Te 5p": 28, "the rest": 72}, "shares_of_the_highest_filled_state_percent": {"Te 5p": 96, "Zn 3d": 2, "the rest": 1}, "shares_of_the_lowest_empty_state_percent": {"Te 5p": 34, "the rest": 66}}, "ground_state": {"method": "r²SCAN+rVV10", "program": "our DFT code", "energy_above_hull_meV_per_atom": 0, "magnetic_order": "none"}, "notes_on_the_results": {"notes": ["The highest energy at which K 3p holds most of the states is −13.61 eV, and the next band begins 2.95 eV above that.", "The rest of the states lies in shells that aren't named, such as most elements' outer s, or in no orbital, as between the atoms. At the conduction-band bottom it is so large that the named shells are a poor description. Most metals' empty p shells aren't projected on, so their neighbours' counts and shares take in part of that weight."]}, "run_times": {"this_property": ["Our DFT code, r²SCAN+rVV10 single point with density of states (10 atoms, 4×4×4 k-mesh, 9×9×9 k-mesh for the density of states): 26 s on 16 vCPUs (AMD EPYC)."]}}